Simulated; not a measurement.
{"formula": "NaAg2MnBr6", "space_group": "R3", "property": "band gap", "method": {"name": "HSE06, without phonons or spin–orbit coupling", "program": "dft", "known_error": "In our tests HSE06 and r²SCAN disagreed on which magnets are half-metals, as on Co₂MnSi and Co₂FeSi, and we have no test of one spin's gap against measurement."}, "notes": ["HSE06 exaggerates a metal's splitting of the spins, and can make a half-metal of one that really has no such gap, or no moments.", "The calculation keeps the crystal's symmetry, so it could miss a gap that needs orbitals or charges to order, or atoms to pair.", "The remaining notes are on the crystal's structure and ground state.", "r²SCAN+U+rVV10 can choose the wrong magnetic order, or give one to a crystal that really has none."], "caution": "Some of these results are doubtful; see the notes after them.", "structure": {"cell": {"a": 6.917, "c": 19.168}, "sites": [["Na", "3a", 0, 0, 0], ["Ag", "3a", 0, 0, 0.1846], ["Ag", "3a", 0, 0, 0.6927], ["Mn", "3a", 0, 0, 0.508], ["Br", "9b", 0.0013, 0.3405, 0.7683], ["Br", "9b", 0.0408, 0.6919, 0.2635]], "relaxed_in": "r²SCAN+U+rVV10 (U = 1.7 eV on Mn)", "starting_structure": "a calculated one from the Alexandria database"}, "values": {"band_gap_eV": 0.0, "gap_of_one_spin_eV": 3.74, "sizes_of_the_largest_moments_within_atomic_spheres_μB": {"Mn": 4.55, "Ag": 0.17}}, "ground_state": {"method": "r²SCAN+U+rVV10", "program": "dft", "energy_above_hull_meV_per_atom": 31, "band_gap_eV": 0.0, "magnetic_order": "ferromagnetic", "kind_of_order_is_decided_in_this_method": false}, "notes_on_the_results": {"notes": ["It is a half-metal in HSE06: the minority spin has a gap of 3.74 eV, with the Fermi level about 0.2 eV above the gap's lower edge.", "In r²SCAN+U+rVV10 it isn't a half-metal.", "HSE06's run for the gap ends with other moments than the ground state's: the net moment per formula unit goes from 4.61 to 4.00 μB.", "The remaining notes are on the crystal's structure and ground state.", "The crystal's relaxation began in space group P1 with 10 atoms in the primitive cell, and ended within 0.03 Å of the higher symmetry of space group R3.", "The magnetic order is undecided, since the lowest states are too close to rank with confidence.", "The crystal comes out as a metal with its U, which suits insulators: a U favours moments, and an order of charges or orbitals that would open a gap can be missed."]}, "run_times": {"this_property": ["HSE06 single point with band energies, 2 runs (10 atoms, 60 k-points, bands at 11 k-points, spin-polarised): 2.5 to 2.7 min each on 16 vCPUs (Intel Xeon).", "PBEsol+U single point, 2 runs (10 atoms, 12 k-points, spin-polarised): 5 s each on 4 vCPUs (Intel Xeon).", "PBEsol+U search for the lowest filling of the orbitals (10 atoms, 12 k-points, spin-polarised, light settings): 6 s on 4 vCPUs (Intel Xeon).", "Together these used 85 vCPU-minutes."]}}